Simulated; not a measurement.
{"formula": "BiNiO3", "space_group": "P2_1/m", "property": "surface energy and band edges", "of": {"face": "(1 0 0)", "terminations": ["2 O, with O at 0.36 Å beneath it as cut", "2 O, with O at 0.27 Å beneath it as cut"]}, "method": {"name": "r²SCAN+U (U = 2.4 eV on Ni) on a slab", "program": "dft"}, "notes": ["The cut breaks 13.8 Bi–O (2.09 to 2.63 Å) and 9.2 Ni–O (2.05 Å) bonds per nm², for the two new faces together.", "The slab's two sides differ, so its energy and stress are their means, and any pair of numbers is in the order of the terminations.", "With a U, the d or f electrons at a face may have several states, and no other was sought.", "The slab is bare and stoichiometric. A learned potential (PET-OMat) chose its cut.", "The values leave out spin–orbit coupling.", "The remaining notes are on the crystal's structure and ground state.", "In our tests on oxides of divalent Mn or Ni, the gap in r²SCAN with a U was mostly too narrow, by up to 1.8 eV.", "r²SCAN+U can choose the wrong magnetic order, or give one to a crystal that really has none."], "caution": "Some of these results are doubtful; see the notes after them.", "values": {"mean_surface_energy_J_per_m2": null, "ionisation_energy_eV": null, "electron_affinity_eV": null}, "structure": {"cell": {"a": 5.318, "b": 7.748, "c": 5.621, "beta": 90.49}, "sites": [["Bi", "2e", 0.0173, 0.25, 0.449], ["Bi", "2e", 0.4704, 0.25, 0.9333], ["Ni", "2a", 0, 0, 0], ["Ni", "2d", 0.5, 0, 0.5], ["O", "2e", 0.6121, 0.25, 0.5728], ["O", "2e", 0.8515, 0.25, 0.0304], ["O", "4f", 0.199, 0.0685, 0.7061], ["O", "4f", 0.3207, 0.0668, 0.1816]], "relaxed_in": "r²SCAN+U (U = 2.4 eV on Ni)", "starting_structure": "a calculated one from the Materials Project", "slab": {"atoms": 60, "thickness_A": 16.0, "surface_cell": {"a": 5.62, "b": 7.75, "gamma": 90.0}}}, "ground_state": {"method": "r²SCAN+U", "program": "dft", "energy_above_hull_meV_per_atom": 33, "magnetic_order": "antiferromagnetic"}, "notes_on_the_results": {"notes": ["As cut, the slab has an electric field inside, from a polar cut or from charge that passes between its sides, and it wasn't relaxed. Another termination of this face needn't have one. Such a field tilts a slab's levels, and makes its energy depend on its thickness. So its figures are unreliable, and none is given as a value."], "on_the_method": {"known_error": "None applies, since it gives no value."}}, "run_times": {"this_property": ["The learned potential PET-OMat, first guess at the structure, which DFT may not use (20 atoms): 11 s on 4 vCPUs (AMD EPYC).", "The learned potential PET-OMat, screening and relaxations of candidate slabs, 6 runs: from 96 s (at most 96 atoms, 1 face) to 5.5 min (at most 96 atoms, 13 faces) on 16 vCPUs (AMD EPYC), summing to 20 min.", "r²SCAN+U single point, 27 runs (spin-polarised): from 14 s (20 atoms, 120 k-points) to 28 min (100 atoms, 60 k-points, cell with vacuum) on 16 vCPUs, summing to 2.2 h.", "r²SCAN+U relaxation in a fixed cell, 7 runs (spin-polarised, cell with vacuum): from 66 s (40 atoms, 20 k-points, 7 steps) to 12 min (60 atoms, 49 k-points, 7 steps) on 16 vCPUs, summing to 39 min.", "r²SCAN+U single point with band energies, 5 runs (spin-polarised): from 10 s (20 atoms, 45 k-points, bands at 1 k-point) to 12 min (60 atoms, 110 k-points, bands at 38 k-points, cell with vacuum) on 16 vCPUs, summing to 28 min.", "HSE06 single point with band energies (20 atoms, 45 k-points, bands at 7 k-points, spin-polarised): 69 s on 16 vCPUs (AMD EPYC).", "HSE06 single point, 3 runs (spin-polarised, cell with vacuum): from 8.9 min (60 atoms, 6 k-points) to 15 min (80 atoms, 6 k-points) on 16 vCPUs, summing to 34 min.", "Together these used 67 vCPU-hours.", "These runs were for 6 cuts of its faces together."]}}